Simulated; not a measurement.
{"series": "Exchange of NMe2 in Zr(NMe2)4 with a co-reactant, in the gas", "what_changes": "the co-reactant", "about": "These values are gathered from the members' own records, and the series may have further members that aren't given here. A pair of members is compared in the methods that have both. The methods disagree on it if two put it in opposite orders, each by more than any stated margin, and it's otherwise too close to tell if one is within that margin. Signs are counted likewise. A percentage is null where the mean size is within the margin. Agreement between methods doesn't show that they're right.", "quantities": [{"quantity": "the reaction's enthalpy at 298 K, in kJ/mol", "methods_and_checks": ["Single points, in Gaussian bases, on PBE0-D3(BJ) structures, with shared vibrational and spin–orbit terms. CCSD(T) is in a triple-zeta basis, with MP2's correction to quadruple zeta. A member may never have been made. The check that follows covers only the members that are marked as within it. On 30 measured exchange enthalpies (nearly all the mean, per ligand, of replacing all of a centre's halides, methyls or hydrides with HF or water), ωB97M-V is off by a mean of 5 kJ/mol (11%), and passes the marks that were set beforehand."], "members": [{"member": "HF, which leaves F on the centre and gives H–NMe2", "ωB97M-V": -122.8, "PBE0-D3(BJ)": -116.3, "r²SCAN-D4": -124.7, "ωB97M(2)": -120.1, "CCSD(T)": -111.7}, {"member": "NH3, which leaves NH2 on the centre and gives H–NMe2", "ωB97M-V": 5.4, "PBE0-D3(BJ)": 8.9, "r²SCAN-D4": 8.5, "ωB97M(2)": 7.9, "CCSD(T)": 9.7}, {"member": "H2O, which leaves OH on the centre and gives H–NMe2", "ωB97M-V": -64.1, "PBE0-D3(BJ)": -56.8, "r²SCAN-D4": -61.2, "ωB97M(2)": -61.7, "CCSD(T)": -57.0}, {"member": "H2S, which leaves SH on the centre and gives H–NMe2", "ωB97M-V": -45.3, "PBE0-D3(BJ)": -49.5, "r²SCAN-D4": -48.8, "ωB97M(2)": -47.5, "CCSD(T)": -44.7}], "agreement": {"margin": 4.0, "all methods": {"on_each_member's_sign": {"agree": 4, "disagree": 0}, "on_each_pair's_order": {"agree": 6, "disagree": 0}}, "PBE0-D3(BJ) against ωB97M-V": {"on_each_member's_sign": {"agree": 4, "disagree": 0}, "on_each_pair's_order": {"agree": 6, "disagree": 0}, "mean_difference": 3.27, "mean_absolute_difference_as_percent_of_the_mean_size": 9.0, "mean_absolute_difference_in_changes_between_members_as_percent_of_their_mean_size": 9.3}, "r²SCAN-D4 against ωB97M-V": {"on_each_member's_sign": {"agree": 4, "disagree": 0}, "on_each_pair's_order": {"agree": 6, "disagree": 0}, "mean_difference": 0.15, "mean_absolute_difference_as_percent_of_the_mean_size": 4.8, "mean_absolute_difference_in_changes_between_members_as_percent_of_their_mean_size": 6.1}, "ωB97M(2) against ωB97M-V": {"on_each_member's_sign": {"agree": 4, "disagree": 0}, "on_each_pair's_order": {"agree": 6, "disagree": 0}, "mean_difference": 1.35, "mean_absolute_difference_as_percent_of_the_mean_size": 4.1, "mean_absolute_difference_in_changes_between_members_as_percent_of_their_mean_size": 3.7}, "CCSD(T) against ωB97M-V": {"on_each_member's_sign": {"agree": 4, "disagree": 0}, "on_each_pair's_order": {"agree": 6, "disagree": 0}, "mean_difference": 5.77, "mean_absolute_difference_as_percent_of_the_mean_size": 9.7, "mean_absolute_difference_in_changes_between_members_as_percent_of_their_mean_size": 8.5}}}, {"quantity": "the saddle point's enthalpy over the separate reactants at 298 K, in kJ/mol", "methods_and_checks": ["Single points, in Gaussian bases, on PBE0-D3(BJ) structures, with shared vibrational and spin–orbit terms. CCSD(T) is in a triple-zeta basis, with MP2's correction to quadruple zeta. A member may never have been made. The check that follows covers only the members that are marked as within it. A check on 9 measured activation energies (of β-hydride elimination from alkyls of B, Al and Ga, and of the decay of SiH4, Si2H6 and GeH4) missed its marks, as only 5 gave a saddle in PBE0. With ωB97M-V added for such saddles, 9 of the same cases give one, and ωB97M-V is off by a mean of 10 kJ/mol (6.3%), and most on Si2H6, whose saddle lies under its products. Its changes between like molecules are 83% off, and too few are clear for a verdict. Any complex of the two reactants isn't calculated here. Where a Lewis acid meets a base such as NH3 or H2O, the barrier from their complex can be higher by 100 kJ/mol or more."], "members": [{"member": "HF, which leaves F on the centre and gives H–NMe2", "note": "The saddle lies below the separate reactants, which first bind to each other.", "ωB97M-V": -50.7, "PBE0-D3(BJ)": -55.0, "r²SCAN-D4": -61.1, "ωB97M(2)": -49.3, "CCSD(T)": -48.0}, {"member": "NH3, which leaves NH2 on the centre and gives H–NMe2", "ωB97M-V": 9.2, "PBE0-D3(BJ)": 5.3, "r²SCAN-D4": 5.3, "ωB97M(2)": 10.9, "CCSD(T)": 8.0}, {"member": "H2O, which leaves OH on the centre and gives H–NMe2", "note": "The saddle lies below the separate reactants, which first bind to each other.", "ωB97M-V": -29.7, "PBE0-D3(BJ)": -31.8, "r²SCAN-D4": -34.9, "ωB97M(2)": -28.1, "CCSD(T)": -29.3}, {"member": "H2S, which leaves SH on the centre and gives H–NMe2", "note": "The saddle lies below the separate reactants, which first bind to each other.", "ωB97M-V": -2.0, "PBE0-D3(BJ)": -14.8, "r²SCAN-D4": -14.7, "ωB97M(2)": -3.0, "CCSD(T)": -4.6}], "agreement": {"margin": 4.0, "all methods": {"on_each_member's_sign": {"agree": 3, "disagree": 0, "too_close_to_tell": 1}, "on_each_pair's_order": {"agree": 6, "disagree": 0}}, "PBE0-D3(BJ) against ωB97M-V": {"on_each_member's_sign": {"agree": 3, "disagree": 0, "too_close_to_tell": 1}, "on_each_pair's_order": {"agree": 6, "disagree": 0}, "mean_difference": -5.77, "mean_absolute_difference_as_percent_of_the_mean_size": 25.2, "mean_absolute_difference_in_changes_between_members_as_percent_of_their_mean_size": 15.7}, "r²SCAN-D4 against ωB97M-V": {"on_each_member's_sign": {"agree": 3, "disagree": 0, "too_close_to_tell": 1}, "on_each_pair's_order": {"agree": 6, "disagree": 0}, "mean_difference": -8.05, "mean_absolute_difference_as_percent_of_the_mean_size": 35.2, "mean_absolute_difference_in_changes_between_members_as_percent_of_their_mean_size": 15.2}, "ωB97M(2) against ωB97M-V": {"on_each_member's_sign": {"agree": 3, "disagree": 0, "too_close_to_tell": 1}, "on_each_pair's_order": {"agree": 6, "disagree": 0}, "mean_difference": 0.925, "mean_absolute_difference_as_percent_of_the_mean_size": 6.2, "mean_absolute_difference_in_changes_between_members_as_percent_of_their_mean_size": 4.0}, "CCSD(T) against ωB97M-V": {"on_each_member's_sign": {"agree": 3, "disagree": 0, "too_close_to_tell": 1}, "on_each_pair's_order": {"agree": 6, "disagree": 0}, "mean_difference": -0.175, "mean_absolute_difference_as_percent_of_the_mean_size": 7.5, "mean_absolute_difference_in_changes_between_members_as_percent_of_their_mean_size": 8.4}}}]}